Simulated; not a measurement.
{"formula": "CrFe8", "space_group": "I4/mmm", "property": "optical response and colour of a metal", "method": {"name": "r²SCAN", "program": "dft", "known_error": "In our tests on 21 metals, its reflectance near 633 nm missed the measured one by 4 percentage points in the median, but by 19 to 28 in copper, TiN and AuAl₂, and in an earlier test by 38 in VN."}, "notes": ["The spectrum is that of independent particles, without local fields or spin–orbit coupling. The free electrons' damping isn't calculated, but taken as 0.1 eV. The transitions between bands are smeared by 0.1 eV, and their lifetimes, which would smooth peaks and dips, are left out.", "A reflectance is a flat surface's at normal incidence, and the colour is that of its mirror reflection in daylight. They and ε are means over polarisations. The film is free-standing and has that mean ε, and the sunlight is AM1.5G. The sphere is far smaller than the wavelength, and a value for a range is a mean over photon energy. The dip is the lowest clear local minimum from 390 to 750 nm, and its place is only rough.", "These are the figures of the magnetic order that is given, and can change much with that order. The plasma energy and colour can be far off if the moments are false.", "The lowest plasmon is taken as the first energy at which ε₁ rises through zero with an ε₂ under 2, or under 5 if that zero is sharp. The strongest peak of energy loss can lie far higher. Over 8 eV ε₁ often grazes zero, so the plasmon can be many eV wide, and another zero could have counted. Its energy hasn't been tested against measurement.", "The remaining notes are on the crystal's structure and ground state.", "r²SCAN puts the magnetic metals Cr, Fe and Co too low in energy beside many of their compounds, so one that has been made can seem unstable, most of all where that element is among its competing phases.", "r²SCAN can give a metal moments that are too large, or that the real one lacks, and can choose the wrong order."], "structure": {"cell": {"a": 8.553, "c": 2.891}, "sites": [["Cr", "2a", 0, 0, 0], ["Fe", "8h", 0.3317, 0.3317, 0], ["Fe", "8i", 0.3338, 0, 0]], "relaxed_in": "r²SCAN", "starting_structure": "a calculated one from the Alexandria database"}, "values": {"unscreened_plasma_energy_of_free_electrons_eV": 4.67, "least_unscreened_plasma_energy_over_polarisations_eV": 4.56, "polarisation_of_plasmon_and_onset": "none, as they are those of the mean ε", "lowest_plasmon_eV": 9.1, "interband_onset_eV": null, "reflectance_percent": {"450 nm": 56, "550 nm": 58, "633 nm": 58, "650 nm": 58}, "permittivity_at_633_nm": {"ε1": -0.51, "ε2": 26}, "dip_in_reflectance": {"wavelength_nm": 390, "reflectance_percent": 51}, "interband_ε2": {"0.5 eV": 62, "0.75 eV": 48, "1 eV": 38, "1.25 eV": 32, "1.5 eV": 30, "2 eV": 25, "3 eV": 16, "5 eV": 6.6}, "plasmonic_quality_−ε1/ε2_at_633_nm": 0.02, "colour_CIELAB": {"L*": 81, "a*": -1, "b*": 2, "C*": 2}, "sunlight_absorbed_by_an_opaque_piece_percent": 38, "daylight_through_a_10_nm_film_percent": 18, "width_of_hyperbolic_range_eV": 0.0, "absorption_of_a_small_sphere_in_water_um2_per_um3": {"400 to 700 nm": 13, "700 to 1350 nm": 4.4}, "mean_interband_ε2_from_800_to_2500_nm": 40}, "ground_state": {"method": "r²SCAN", "program": "dft", "energy_above_hull_meV_per_atom": 20, "magnetic_order": "ferrimagnetic"}, "notes_on_the_results": {"notes": ["The free electrons' plasma energy is 4.67 eV (4.6 across c and 4.9 along c). The mean ε₁ first rises through zero at 3.17 eV, but with an ε₂ of 17 that is too damped to count as a plasmon. The lowest zero that is sharp, or has little loss, is the plasmon at 9.10 eV.", "Up to 8 eV, the mean ε₂ of the transitions between bands has a local peak of 5.1 at 7.7 eV. It is already over 1 at 0.3 eV, the lowest energy that is looked at, so no onset is given. A clear window, in which it stays under 1 just above the plasmon, is looked for only where the plasmon lies under 5 eV.", "At 633 nm, by axis, ε is 0.57 + 27i across c and −2.7 + 23i along c.", "The absorption of a small sphere of it in water has no strong, clear peak between 0.5 and 5 eV, but rises to 70 μm² per μm³ by 5 eV. The sphere's plasmon needs ε₁ near −3.5 and a small ε₂.", "From 1.52 eV to 2.00 eV, ε₁ is negative for one polarisation and positive for another, and that is the widest of several such stretches. But to count as hyperbolic it has to be larger in size than ε₂ in both, and no such range is 0.05 eV wide. Within that stretch it comes nearest at 1.68 eV, where ε is 1.9 + 27i across c and −8.3 + 34i along c."]}, "run_times": {"this_property": ["r²SCAN single point with independent-particle optics (9 atoms, 768 k-points, 384-point k-mesh for the optics, 162 bands, k·p interpolation between the k-points, spin-polarised): 3.8 min on 4 vCPUs (AMD EPYC)."]}}